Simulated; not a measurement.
{"formula": "Rb3Cd2Cl7", "space_group": "I4/mmm", "property": "infrared spectrum", "method": {"name": "r²SCAN+rVV10, from the harmonic vibrations at Γ and the Born charges, with the response to a field in r²SCAN", "program": "dft", "known_error": "In our tests of r²SCAN on 200 measured infrared and Raman lines of 41 crystals, half of the frequencies were within 1.6% and nine in ten within 7%, soft ones worst, but no intensity was compared with a measurement."}, "notes": ["By symmetry, the optical modes are 4A1g + B1g + 5Eg, seen in Raman spectra alone; 5A2u + 6Eu, seen in infrared spectra alone; and B2u, seen in neither.", "Only a few kinds of bond are examined in naming a mode's motion, so it may also stretch others.", "The lines are at their harmonic, transverse frequencies. Stability away from Γ wasn't calculated. Intensities are areas, averaged over directions and for a mole of the formula as it's written. A relative one has the largest as 100, and is null where symmetry forbids the line. Brackets give the direction of the field that is absorbed. Only the main shares of the kinetic energy are given.", "The remaining notes are on the crystal's structure and ground state.", "The gap of a halide in r²SCAN+rVV10 is typically 25 to 35% too narrow, by our tests."], "values": {"infrared_active_lines": 11, "strongest_line_cm-1": 264, "its_intensity_km_per_mol": 482, "total_intensity_km_per_mol": 1526, "highest_polar_longitudinal_frequency_cm-1": 291, "lines": [{"frequency_cm-1": 30, "symmetry": "Eg", "relative_intensity": null, "raman_active": true, "kinetic_energy": "Rb 50%, Cd 25%, Cl 24%"}, {"frequency_cm-1": 43, "symmetry": "Eu (⊥ c)", "relative_intensity": 0, "raman_active": false, "kinetic_energy": "Rb 97%"}, {"frequency_cm-1": 47, "symmetry": "Eu (⊥ c)", "relative_intensity": 23, "raman_active": false, "kinetic_energy": "Rb 54%, Cl 31%"}, {"frequency_cm-1": 53, "symmetry": "Eg", "relative_intensity": null, "raman_active": true, "kinetic_energy": "Rb 39%, Cl 31%, Cd 30%"}, {"frequency_cm-1": 65, "symmetry": "A2u (∥ c)", "relative_intensity": 0, "raman_active": false, "kinetic_energy": "Rb 81%"}, {"frequency_cm-1": 72, "symmetry": "Eu (⊥ c)", "relative_intensity": 15, "raman_active": false, "kinetic_energy": "Cl 69%, Cd 25%"}, {"frequency_cm-1": 75, "symmetry": "Eg", "relative_intensity": null, "raman_active": true, "kinetic_energy": "Cl 73%, Cd 24%"}, {"frequency_cm-1": 78, "symmetry": "A1g", "relative_intensity": null, "raman_active": true, "kinetic_energy": "Rb 80%, Cl 20%"}, {"frequency_cm-1": 87, "symmetry": "Eu (⊥ c)", "relative_intensity": 9, "raman_active": false, "kinetic_energy": "Cl 92%"}, {"frequency_cm-1": 89, "symmetry": "A2u (∥ c)", "relative_intensity": 5, "raman_active": false, "kinetic_energy": "Rb 75%, Cd 18%"}, {"frequency_cm-1": 90, "symmetry": "A1g", "relative_intensity": null, "raman_active": true, "kinetic_energy": "Cd 67%, Cl 29%"}, {"frequency_cm-1": 91, "symmetry": "B2u", "relative_intensity": null, "raman_active": false, "kinetic_energy": "Cl 100%"}, {"frequency_cm-1": 93, "symmetry": "B1g", "relative_intensity": null, "raman_active": true, "kinetic_energy": "Cl 100%"}, {"frequency_cm-1": 94, "symmetry": "Eu (⊥ c)", "relative_intensity": 70, "raman_active": false, "kinetic_energy": "Cl 83%"}, {"frequency_cm-1": 94, "symmetry": "Eg", "relative_intensity": null, "raman_active": true, "kinetic_energy": "Cl 84%"}, {"frequency_cm-1": 107, "symmetry": "A2u (∥ c)", "relative_intensity": 36, "raman_active": false, "kinetic_energy": "Cl 73%, Cd 22%"}, {"frequency_cm-1": 137, "symmetry": "A1g", "relative_intensity": null, "raman_active": true, "kinetic_energy": "Cl 69%, Rb 16%, Cd 15%"}, {"frequency_cm-1": 229, "symmetry": "A2u (∥ c)", "relative_intensity": 44, "raman_active": false, "kinetic_energy": "Cl 88%", "motion": "stretches Cd–Cl"}, {"frequency_cm-1": 242, "symmetry": "A1g", "relative_intensity": null, "raman_active": true, "kinetic_energy": "Cl 82%, Cd 18%", "motion": "stretches Cd–Cl"}, {"frequency_cm-1": 252, "symmetry": "A2u (∥ c)", "relative_intensity": 15, "raman_active": false, "kinetic_energy": "Cl 94%", "motion": "stretches Cd–Cl"}, {"frequency_cm-1": 263, "symmetry": "Eg", "relative_intensity": null, "raman_active": true, "kinetic_energy": "Cl 89%", "motion": "stretches Cd–Cl"}, {"frequency_cm-1": 264, "symmetry": "Eu (⊥ c)", "relative_intensity": 100, "raman_active": false, "kinetic_energy": "Cl 88%", "motion": "stretches Cd–Cl"}]}, "structure": {"cell": {"a": 5.178, "c": 26.273}, "sites": [["Rb", "2a", 0, 0, 0], ["Rb", "4e", 0, 0, 0.18], ["Cd", "4e", 0, 0, 0.3999], ["Cl", "2b", 0, 0, 0.5], ["Cl", "4e", 0, 0, 0.3024], ["Cl", "8g", 0, 0.5, 0.095]], "relaxed_in": "r²SCAN+rVV10", "starting_structure": "a calculated one from the Materials Cloud three-dimensional crystals database, as copied in the data set Massive Atomic Diversity"}, "ground_state": {"method": "r²SCAN+rVV10", "program": "dft", "energy_above_hull_meV_per_atom": 15, "magnetic_order": "none"}, "notes_on_the_results": {"notes": ["The Born charges, as means over directions and each element's atoms, are 1.23 for Rb, 2.51 for Cd and −1.24 for Cl. A line's dipole needn't follow from the mean Born charges, since their principal values run from −2.07 to −0.79 for Cl."]}, "run_times": {"this_property": ["r²SCAN+rVV10 finite-difference Γ-point phonons with their ground state (12 atoms, 25 k-points): 30 s on 16 vCPUs (AMD EPYC).", "r²SCAN DFPT permittivity and Born charges with their ground state (12 atoms, 25 k-points, further k-points of its own for the field's response): 47 s on 4 vCPUs (AMD EPYC).", "Together these used 11 vCPU-minutes."]}}